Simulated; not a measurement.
{"formula": "RuIrPd2", "space_group": "R3m", "property": "optical response and colour of a metal", "method": {"name": "r²SCAN", "program": "dft", "known_error": "In our tests on 21 metals, its reflectance near 633 nm missed the measured one by 4 percentage points in the median, but by 19 to 28 in copper, TiN and AuAl₂, and in an earlier test by 38 in VN."}, "notes": ["The spectrum is that of independent particles, without local fields or spin–orbit coupling. The free electrons' damping isn't calculated, but taken as 0.1 eV. The transitions between bands are smeared by 0.1 eV, and their lifetimes, which would smooth peaks and dips, are left out.", "A reflectance is a flat surface's at normal incidence, and the colour is that of its mirror reflection in daylight. They and ε are means over polarisations. The film is free-standing and has that mean ε, and the sunlight is AM1.5G. The sphere is far smaller than the wavelength, and a value for a range is a mean over photon energy.", "The lowest plasmon is taken as the first energy at which ε₁ rises through zero with an ε₂ under 2, or under 5 if that zero is sharp."], "values": {"unscreened_plasma_energy_of_free_electrons_eV": 6.49, "least_unscreened_plasma_energy_over_polarisations_eV": 5.87, "polarisation_of_plasmon_and_onset": "across c", "lowest_plasmon_eV": null, "interband_onset_eV": null, "reflectance_percent": {"450 nm": 70, "550 nm": 70, "633 nm": 71, "650 nm": 71}, "permittivity_at_633_nm": {"ε1": -17, "ε2": 34}, "interband_ε2": {"0.5 eV": 130, "0.75 eV": 87, "1 eV": 73, "1.25 eV": 56, "1.5 eV": 44, "2 eV": 33, "3 eV": 19, "5 eV": 5.6}, "plasmonic_quality_−ε1/ε2_at_633_nm": 0.49, "colour_CIELAB": {"L*": 87, "a*": 0, "b*": 1, "C*": 1}, "sunlight_absorbed_by_an_opaque_piece_percent": 25, "daylight_through_a_10_nm_film_percent": 12, "width_of_hyperbolic_range_eV": 0.0, "absorption_of_a_small_sphere_in_water_um2_per_um3": {"400 to 700 nm": 8.7, "700 to 1350 nm": 2.4}, "mean_interband_ε2_from_800_to_2500_nm": 73}, "structure": {"cell": {"a": 2.742, "c": 26.502}, "sites": [["Ru", "3a", 0, 0, 0], ["Ir", "3a", 0, 0, 0.2556], ["Pd", "3a", 0, 0, 0.4165], ["Pd", "3a", 0, 0, 0.8368]], "relaxed_in": "r²SCAN", "starting_structure": "a calculated one from the Alexandria database"}, "ground_state": {"method": "r²SCAN", "program": "dft", "energy_above_hull_meV_per_atom": 80, "magnetic_order": "none"}, "notes_on_the_results": {"notes": ["The free electrons' plasma energy is 6.49 eV (6.8 across c and 5.9 along c). The plasmon is given for light polarised across c, where the crystal conducts best. That polarisation's ε₁ first rises through zero at 9.34 eV, but with an ε₂ of 2.1 that is too damped to count as a plasmon. With such a loss a zero counts only if its width is under a fifth of its energy, and this one's width is 4.12 eV. That polarisation has no plasmon up to 24 eV.", "For light polarised across c, the ε₂ of the transitions between bands is already over 1 at 0.3 eV, the lowest energy that is looked at, so no onset is given.", "At 633 nm, depending on the polarisation, it reflects 68% across c and 77% along c, a contrast of 9 points.", "The absorption of a small sphere of it in water has no strong, clear peak between 0.5 and 5 eV, but rises to 72 μm² per μm³ by 5 eV. The sphere's plasmon needs ε₁ near −3.5 and a small ε₂."]}, "run_times": {"this_property": ["r²SCAN single point with independent-particle optics (4 atoms, 1,024 k-points, 77 bands, k·p interpolation between the k-points): 72 s on 4 vCPUs (AMD EPYC)."]}}